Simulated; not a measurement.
{"formula": "CaRuO3", "space_group": "R-3c", "property": "plasma frequency and Fermi velocity", "method": {"name": "r²SCAN", "program": "The DFT code and BoltzTraP2 26.3.1", "known_error": "In our tests on 28 metals, its plasma frequencies missed the measured ones by 13% in the median and were mostly too high, most of all in the magnets Fe and FeSn, at 1.7 and 2.6 times the measured."}, "notes": ["BoltzTraP2 interpolated the bands from 489 irreducible k-points. The sums over the Fermi surface are at 300 K, without spin–orbit coupling. The plasma frequency is Drude's, unscreened. All electrons are taken to have one mean free path λ, which isn't calculated. Correlations that make electrons heavier are left out.", "These are the figures of the magnetic order that is given, and can change much with that order.", "The remaining notes are on the crystal's structure and ground state.", "Without a U, r²SCAN can turn an insulating oxide or halide with moments into a metal.", "r²SCAN can give a metal moments that are too large, or that the real one lacks, and can choose the wrong order."], "caution": "The crystal's structure or ground state is in some doubt; see the notes after the results.", "structure": {"cell": {"a": 5.515, "c": 13.002}, "sites": [["Ca", "6a", 0, 0, 0.25], ["Ru", "6b", 0, 0, 0], ["O", "18e", 0.4154, 0, 0.25]], "relaxed_in": "r²SCAN", "starting_structure": "a calculated one from the Open Quantum Materials Database"}, "values": {"plasma_frequency_eV": 2.55, "rms_fermi_velocity_1e5_m_per_s": 2.81, "resistivity_times_mean_free_path_1e-16_ohm_m2": 24.4, "spin_polarisation_of_current_percent": -100}, "ground_state": {"method": "r²SCAN", "program": "dft", "energy_above_hull_meV_per_atom": 30, "magnetic_order": "ferromagnetic"}, "notes_on_the_results": {"notes": ["The resistivity times λ is 24.1 × 10⁻¹⁶ Ω m² in the ab plane and 24.9 along c, with a harmonic mean of 24.4.", "The mean plasma frequency is 0.00 eV for the majority spin and 2.55 eV for the minority spin, which add in squares. In these sums the two spins have 0.00 and 0.36 states per eV and atom. With one relaxation time, the current's spin polarisation is 100%, in favour of the minority spin.", "The remaining notes are on the crystal's structure and ground state.", "The crystal lies 30 meV per atom above another structure of this formula, a measured one (COD 1533864) in space group Pnma.", "The Ru ions lie on a symmetry axis and, by a rough count from the net moment, may have their d level partly filled, and no run started from a Jahn–Teller distortion that alternates from ion to ion. So r²SCAN could have missed a gap that needs such a distortion, or an order of the orbitals or charges.", "The ground state leaves out spin–orbit coupling, which is strong on Ru, and can change or remove the moments, and with them the order and any gap."]}, "run_times": {"this_property": ["r²SCAN single point with band energies, 5 runs (10 atoms, 1,024 k-points, spin-polarised): from 13 s (bands at 85 k-points) to 22 s (bands at 320 k-points) on 16 vCPUs (AMD EPYC), summing to 89 s.", "BoltzTraP2, band interpolation and Boltzmann transport, 3 runs (10 atoms, 7 bands): from 3 s (85 irreducible k-points) to 5 s (489 irreducible k-points) on 4 vCPUs (AMD EPYC), summing to 12 s.", "Together these used 25 vCPU-minutes."]}}